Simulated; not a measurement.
{"property": "adsorption energy", "adsorbate": "H2O", "adsorbate_name": "water", "adsorbate_formula": "H2O", "surface": "α-quartz SiO₂(0001) with 9.7 geminal silanols per nm²", "series": ["Adsorption of the hydrides of C, N, O and F on α-quartz SiO₂(0001) with 9.7 geminal silanols per nm², changing the element", "Adsorption of the hydrides of group 16 on α-quartz SiO₂(0001) with 9.7 geminal silanols per nm², changing the element", "Adsorption of water and the alcohols, ROH, on α-quartz SiO₂(0001) with 9.7 geminal silanols per nm², changing the group R", "Adsorption of OHx on α-quartz SiO₂(0001) with 9.7 geminal silanols per nm², changing the number of H", "Adsorption of oxidants on α-quartz SiO₂(0001) with 9.7 geminal silanols per nm², changing the oxidant", "Adsorption of H2O on hydroxylated SiO₂, changing its form and face", "Adsorption of H2O on α-quartz SiO₂(0001), changing how the surface is ended"], "definition": "The energy of the slab with one adsorbate, less those of the relaxed clean slab and the free adsorbate, so that a negative one means binding. It has no zero-point, thermal or spin–orbit term.", "method": "Plane-wave PAW DFT, with a dipole correction and Gaussian smearing of 0.01 eV, extrapolated to none. r²SCAN+rVV10 relaxed the slabs at a cutoff of 570 eV with the Γ point. rev-vdW-DF2, RPBE-D3, HSE06-D3 and ωB97M-V are self-consistent single points on those structures, at 510 eV (570 for ωB97M-V). D3 is the dftd3 library's, with zero damping for RPBE and Becke–Johnson damping for HSE06. The free adsorbate is in a box, at Γ. The DFT code's cutoffs are the middle of a smooth edge, and its single points have its search for lower electronic states. The slab's runs have no spin, and that with the adsorbate was tested for a magnetic state.", "slab": "The slab was cut from the bulk crystal, with five planes of Si. Its lowest layers are held at the bulk's places, and their cut bonds are capped with OH. Its top was annealed with the learned potential PET-MAD-S 1.6, and r²SCAN+rVV10 then chose among several forms. Its cell has 35 Si, 84 O and 28 H, and one adsorbate on one side, which is 0.70 per nm².", "search": "The learned potential PET-MAD with D3 proposed poses from 80 starts and 24 further moves. DFT took a few steps in 10 trials, and went on to relax 4. The search was for the whole molecule, and didn't look for its reactions, whose products may lie much lower. Starts were put in contact, so a barrier may lie between the gas and a structure here.", "known_errors": "Against 14 measured energies of small molecules on hydroxylated silica, r²SCAN+rVV10 failed our check. It missed them by 0.51 eV on average (95% of their mean), mostly binding too strongly, and changes between like cases by 0.30 eV (326%). The other methods' errors in the energies were 83% in rev-vdW-DF2, 78% in RPBE-D3, 101% in HSE06-D3 and 93% in ωB97M-V. All but one of those cases set a powder against the best site of a small patch of glass, which has deep hollows and strained Si. They leave out additions across a Si–O bond, by a rule made after the first results. On quartz, the one crystal, r²SCAN+rVV10's error was 5%. In 76 adsorptions of molecules on silicon and, less often, its oxide and nitride, mostly weak ones, the mean differences from our values corrected to CCSD(T) were 8% (0.05 eV) for r²SCAN+rVV10, 10% for rev-vdW-DF2, 12% for ωB97M-V, 15% for RPBE-D3 and 17% for HSE06-D3. In 70 random cases, two searches that were at least as thorough as this one differed by over 0.05 eV in five (by up to 1.2 eV, or about 50%), and in a sixth only one of them found a minimum with the molecule whole. So a lower structure is missed in a few per cent or more. In 25 cases, 1.3 to 2 times the area moved the energy by 0.02 eV on average (1%), and 0.19 at most. In 27 cases on nine crystalline faces, a slab half as thick again moved it by 0.01 eV on average (1%) and 0.08 at most, but on rutile TiO₂(110) the thickness moved it by up to 0.3 eV (12%).", "adsorption_energy_eV": {"r²SCAN+rVV10": -0.53, "rev-vdW-DF2": -0.51, "RPBE-D3": -0.38, "HSE06-D3": -0.53, "ωB97M-V": -0.44}, "agreement": "The 5 functionals agree on the sign. They span 0.15 eV, or 28% of r²SCAN+rVV10's value.", "log10_of_the_desorption_rate_per_s": {"about": "Only an estimate, which takes the binding energy for the barrier. Its prefactor of 1e15 per second is assumed, and could be off by two or three powers of ten. Each 0.1 eV of error in the energy is about another, and r²SCAN+rVV10 mostly binds too strongly, so the true rate is probably higher, and may lie outside the range. A reaction may come first.", "150 °C": {"r²SCAN+rVV10": 9, "range_over_the_functionals": [9, 10]}, "300 °C": {"r²SCAN+rVV10": 10, "range_over_the_functionals": [10, 12]}}, "in_r²SCAN+rVV10": {"geometry": {"about": "A bond here is a distance within 0.4 Å of the sum of two covalent radii, or 0.3 Å with H.", "binding": "No atom of it is within bonding distance of the surface. It donates 1 hydrogen bond and accepts 1 hydrogen bond.", "hydrogen_bonds_ang": [{"surface O–H···O": 1.6}, {"adsorbate O–H···O": 1.76}], "height_of_its_lowest_O_over_the_outermost_O_ang": 1.93, "its_most_changed_bonds_free_and_adsorbed_ang": {"O–H": [[0.96, 0.978], [0.96, 0.96]]}, "largest_move_in_the_slab_but_for_H_ang": {"O": 0.38}, "shortest_distance_to_its_periodic_images_ang": 11.79}, "parts_of_the_energy_eV": {"straining_the_slab": 0.27, "straining_the_adsorbate": 0.01, "joining_the_two_in_those_shapes": -0.81}, "rVV10's_term_within_the_whole_eV": -0.07, "bader_charges_e": {"net_on_the_adsorbate's_atoms": 0.03, "at_its_closest_bonds_before_and_after": {"surface H (which had bonds to 1 O)": [0.64, 0.67], "adsorbate O (which had bonds to 2 H)": [-1.14, -1.2], "adsorbate H (which had bonds to 1 O)": [0.57, 0.64], "surface O (which had bonds to 1 H and 1 Si)": [-1.5, -1.5]}}, "dipole_of_the_free_adsorbate_debye": 1.84, "shift_of_the_vacuum_level_on_adsorption_eV": -0.15, "vibrations": {"about": "Harmonic and unscaled. The slab is fixed. Modes against the surface are rough, and those under 100 cm⁻¹ aren't listed.", "free_per_cm": [3914, 3808, 1639], "adsorbed_per_cm": [3864, 3481, 1651, 713, 485, 314, 222, 185], "change_of_zero_point_energy_on_adsorption_eV": 0.1}, "structure": {"about": "In Å, from the slab's nearest atom, with z along the outward normal.", "cell_ang": [[12.878, 0.0, 0.0], [-6.439, 11.153, 0.0], [0.0, 0.0, 26.0]], "adsorbate": ["O -1.16 -0.45 1.01", "H -1.14 -1.31 1.43", "H -1.92 -0.45 0.40"], "nearest_atoms_of_the_slab": ["H 0.00 0.00 0.00", "O -2.98 -0.33 -1.00", "H -3.34 -1.24 -1.06", "O 0.63 0.36 -0.69", "Si -3.47 0.98 -1.82", "O -3.43 -2.98 -0.83", "O -2.14 1.77 -2.28", "O -4.35 1.97 -0.86", "H 0.79 2.01 -0.86", "O -1.22 -2.90 -2.27", "Si 1.33 -0.63 -1.77", "H -4.38 -3.22 -0.84"]}}, "orbital_levels_from_the_vacuum_eV": {"about": "A thin slab's edges differ from a thick crystal's, and may be those of either face. An empty level within 1.2 eV of the vacuum is left out.", "r²SCAN+rVV10": {"clean_slab_over_the_whole_zone": {"highest_filled": -8.37, "lowest_empty": -1.91}, "free_adsorbate": {"highest_filled": -7.59}, "with_the_adsorbate_on_the_mesh": {"highest_filled": -8.19, "lowest_empty": -1.76, "shares_of_those_on_the_adsorbate": [0.02, 0.02]}}, "HSE06": {"clean_slab_over_the_whole_zone": {"highest_filled": -9.29, "lowest_empty": -1.64}, "free_adsorbate": {"highest_filled": -8.68}, "with_the_adsorbate_on_the_mesh": {"highest_filled": -9.11, "lowest_empty": -1.5, "shares_of_those_on_the_adsorbate": [0.0, 0.03]}}}, "runs_below": "They are those on the slab with its adsorbate, and any that ran out of memory. The references' had like inputs, and are left out with their warnings. The first steps were stopped after six on purpose, which the DFT code can call a failure.", "run_times": ["search for poses with the learned potential PET-MAD-S 1.6.0 and D3 (150 atoms): 1,504 s on 16 vCPUs (AMD EPYC).", "r²SCAN+rVV10 first steps from several poses in the DFT code, 3 runs (150 atoms): 152 to 265 s each on 8 vCPUs (AMD EPYC).", "r²SCAN+rVV10 relaxation, 3 runs (150 atoms): 62 to 346 s each on 8 vCPUs (AMD EPYC).", "r²SCAN+rVV10 forces at displaced structures, for vibrations, in the DFT code (150 atoms): 380 s on 8 vCPUs (AMD EPYC).", "r²SCAN+rVV10 single point, 2 runs (150 atoms): 91 to 151 s each on 8 vCPUs (AMD EPYC).", "rev-vdW-DF2 and RPBE single points (150 atoms): 40 s on 8 vCPUs (AMD EPYC).", "HSE06 single point (150 atoms): 12 s on one H200.", "ωB97M-V single point (150 atoms): 23 s on one H200."]}